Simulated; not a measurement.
{"formula": "K3NpSb2Se6", "space_group": "C2/m", "property": "relaxed structure and formation energy", "method": {"name": "r²SCAN+rVV10", "program": "dft", "known_error": "On compounds of Pa to Cm in our tests, with or without rVV10, it missed over 50 measured formation enthalpies by 0.07 to 0.08 eV per atom and 147 volumes by 2.2% on average."}, "notes": ["A learned potential took the relaxation's first steps, and DFT finished it. No distortion of lower symmetry was looked for, except any that an order of spins or orbitals brings, so the crystal may be unstable against one.", "The values with spin–orbit coupling rest on a further run, with no atom moved and the spins started along c. All the others leave it out. With Pa to Cm we haven't tested the coupling's effect on the formation energy against measurement, and it can differ much between functionals and between programs.", "The hull is built from a list of measured and predicted phases of these elements, in the same method. Most of those were relaxed by a learned potential and then loosely by DFT, which in a few left the potential's cell as it was.", "In our tests the cohesive energies of Th to Cm missed by up to 1 eV per atom.", "A label such as K1 counts that element's sites, in the structure's order.", "The formation energy is relative to bcc K, α-Np, rhombohedral Sb and trigonal Se.", "Our list of phases has no other structure of this formula, so none was compared.", "A partly filled 5f shell has several states in r²SCAN, and a calculation can end in one that is up to 0.1 eV per atom above the lowest, with another gap and another ranking of the magnetic orders.", "The moments on neptunium are the spins alone, without the orbital moment, which opposes the spin and is usually as large or larger. The real moments on neptunium, and their order, may be quite different, or they may vanish.", "Neptunium has no stable isotope, so this crystal is radioactive.", "With spin–orbit coupling a gap in r²SCAN+rVV10 is usually too narrow, so it needn't be nearer the real one than the gap without.", "r²SCAN+rVV10 can choose the wrong magnetic order, or give one to a crystal that really has none."], "caution": "Some of these results are doubtful; see the notes after them.", "structure": {"cell": {"a": 7.324, "b": 12.686, "c": 7.966, "beta": 107.85}, "sites": [["K", "2a", 0, 0, 0], ["K", "4g", 0, 0.3336, 0], ["Np", "2d", 0, 0.5, 0.5], ["Sb", "4h", 0, 0.1668, 0.5], ["Se", "4i", 0.2322, 0, 0.711], ["Se", "8j", 0.2394, 0.3309, 0.711]], "relaxed_in": "r²SCAN+rVV10", "before_relaxation": {"source": "a calculated one from the Alexandria database", "space_group": "C2/m", "cell": {"a": 7.407, "b": 12.828, "c": 8.066, "beta": 107.81}, "sites": [["K", "2a", 0, 0, 0], ["K", "4g", 0, 0.3319, 0], ["Np", "2d", 0, 0.5, 0.5], ["Sb", "4h", 0, 0.1665, 0.5], ["Se", "4i", 0.2349, 0, 0.7069], ["Se", "8j", 0.2357, 0.333, 0.7064]]}}, "values": {"formation_energy_eV_per_atom": -1.129, "energy_above_hull_meV_per_atom": 16, "cohesive_energy_eV_per_atom": 3.59, "band_gap_eV": 1.13, "gap_is_direct": false, "least_direct_gap_eV": 1.18, "density_g_per_cm3": 5.05, "volume_Å3_per_atom": 29.36, "magnetic_order": "antiferromagnetic", "kind_of_order_is_decided_in_this_method": true, "net_moment_μB_per_formula_unit": 0.0, "formation_energy_with_spin_orbit_eV_per_atom": -1.107, "band_gap_with_spin_orbit_eV": 0.85, "dimensions_of_bonding": 3, "is_polar": false, "nearest_neighbours_Å": {"Sb–Se": 2.9, "Np–Se": 2.95, "K–Se": 3.25}, "neighbours": {"K1": "6 Se (2 at 3.25 and 4 at 3.29 Å) [KSe₆ octahedron, angles 80 to 100°]", "K2": "6 Se (2 at 3.26 and 4 at 3.29 Å) [KSe₆ octahedron, angles 80 to 100°]", "Np": "6 Se at 2.95 Å [NpSe₆ octahedron, angles 87 to 93°]", "Sb": "6 Se (4 at 2.90 and 2 at 2.91 Å) [SbSe₆ octahedron, angles 87 to 93°]", "Se1": "2 Sb at 2.91 Å, 1 Np at 2.95 Å and 3 K (1 at 3.25 and 2 at 3.29 Å)", "Se2": "2 Sb at 2.90 Å, 1 Np at 2.95 Å and 3 K (1 at 3.26 and 2 at 3.29 Å)"}, "lowest_mixture_of_other_formulas": [{"formula": "KSbSe2", "space_group": "P-1", "share_of_atoms": 0.667, "formation_energy_eV_per_atom": -0.814, "structure_is_from": "the Materials Project"}, {"formula": "KNpSe2", "space_group": "R-3m", "share_of_atoms": 0.333, "formation_energy_eV_per_atom": -1.807, "structure_is_from": "Alexandria"}], "energy_above_that_mixture_meV_per_atom": 16}, "notes_on_the_results": {"notes": ["Through its 6 Se, Np shares edges with 6 Sb. Through its 6 Se, Sb shares edges with 3 Np and 3 Sb. That count leaves out K.", "Its gap is called direct or indirect in the zone of the magnetic cell, which is twice as large as the crystal's primitive cell and folds its bands. r²SCAN puts the filled 5f levels of neptunium too high and the empty ones too low, so the real gap may be much wider than r²SCAN's.", "Its band edges weren't searched for again with spin–orbit coupling, so its gap with that may be too wide.", "Spin–orbit coupling's changes are from two runs, with it and without it. The run without it is a repeat from larger moments, since a first one ended in another state. The run without it has the ground state's energy to within 3 meV per atom, and no repeat with it ended clearly lower, though a few starts can't rule out a lower state."]}, "run_times": {"relaxation_and_ground_state": ["The learned potential PET-OMat, first guess at the structure, which DFT may not use (12 atoms): 10 s on 4 vCPUs (AMD EPYC).", "r²SCAN+rVV10 single point, 6 runs (12 atoms, spin-polarised): from 55 s (24 k-points, light settings) to 2.1 min (3×3×3 k-mesh) on 4 vCPUs (Intel Xeon), summing to 7.3 min.", "r²SCAN+rVV10 single point, 7 runs (spin-polarised): from 11 s to 88 s (both of those: 24 atoms, 12 k-points, light settings) on 16 vCPUs, summing to 7.0 min.", "r²SCAN+rVV10 single point (24 atoms, 60 k-points, spin-polarised): 8.8 min on 32 vCPUs (Intel Xeon).", "r²SCAN+rVV10 relaxation (12 atoms, 4×4×4 k-mesh, spin-polarised, 6 steps): 3.7 min on 16 vCPUs (Intel Xeon).", "r²SCAN+rVV10 single point with band energies, 3 runs (24 atoms, spin-polarised): from 92 s (12 k-points, bands at 11 k-points) to 9.9 min (60 k-points, bands at 70 k-points) on 16 vCPUs (Intel Xeon), summing to 14 min.", "r²SCAN+rVV10 single point with band energies (24 atoms, 12 k-points, bands at 11 k-points, spin-polarised): 2.9 min on 4 vCPUs (Intel Xeon).", "r²SCAN+rVV10+SOC single point with band energies, 3 runs (24 atoms, 12 k-points, bands at 11 k-points): 6.7 to 75 min each on 16 vCPUs, summing to 1.8 h.", "Together these used 40 vCPU-hours."]}}